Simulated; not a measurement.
{"formula": "Sr3SiO", "space_group": "Pnma", "property": "vacancy", "of": {"defect": "Si vacancy", "charge": 0}, "method": {"name": "r²SCAN+rVV10 supercell, relaxed in a fixed cell", "program": "dft", "known_error": "In 25 pure metals the vacancy's energy was 0.3 eV from the measured one on average and up to 1.1 eV off, and five vacancies other than O's in compounds with a gap were 0.2 to 1.1 eV too low; no alloy or metallic compound was checked, and of magnetic compounds only two oxides, whose O vacancies were 0.3 and 0.9 eV too high."}, "notes": ["It is in a supercell of 60 atoms that repeats every 10.0 Å.", "In the compound the chemical potential of Si is at most its element's, and wherever it is lower, the vacancy costs less by as much.", "This functional tends to spread electrons that may really be localised, with a distortion and a deep level, and no starting structure was made to localise one.", "Only the neutral defect was calculated, though in a crystal with a gap a charged one may cost less."], "caution": "Some of these results are doubtful; see the notes after them.", "values": {"formation_energy_with_its_atom_put_in_its_element_eV": 2.95, "the_same_with_no_atom_moved_eV": 3.3, "element_as": "Si (space group Fd-3m)", "change_of_net_moment_muB": 0.0}, "structure": {"cell": {"a": 7.099, "b": 10.044, "c": 7.103}, "sites": [["Sr", "4c", 0.0069, 0.25, 0.0559], ["Sr", "8d", 0.2235, 0.0289, 0.7233], ["Si", "4c", 0.4811, 0.25, -0.004], ["O", "4a", 0, 0, 0]], "relaxed_in": "r²SCAN+rVV10", "starting_structure": "a measured one from the Crystallography Open Database"}, "ground_state": {"method": "r²SCAN+rVV10", "program": "dft", "energy_above_hull_meV_per_atom": 0, "magnetic_order": "none"}, "notes_on_the_results": {"notes": ["Relaxing moves the nearest atoms: 9 Sr by between 0.06 Å inwards and 0.16 Å outwards.", "The crystal's gap in r²SCAN+rVV10 is 0.48 eV, and the vacancy leaves 2.0 electrons in the conduction band or near it. Electrons or holes crowd the band of so small a cell, and an estimate of that, 0.48 eV, has been taken off the energy. Even so, the vacancy's energy can lie 0.5 eV from a lone one's.", "A learned potential (PET-OMat) gave DFT its first guess, and found no other low minimum by pushing the atoms around this vacancy.", "The remaining notes are on the crystal's structure and ground state.", "In r²SCAN+rVV10, a gap as narrow as this crystal's is often half the real one, or less."]}, "run_times": {"this_property": ["The learned potential PET-OMat, relaxations of a supercell with a vacancy (59 atoms, 1 defect position): 26 s on 16 vCPUs (Intel Xeon).", "r²SCAN+rVV10 relaxation in a fixed cell, 3 runs (8 k-points): from 3.0 min (59 atoms, 4 steps) to 24 min (59 atoms, spin-polarised, 7 steps) on 16 vCPUs, summing to 30 min.", "r²SCAN+rVV10 single point, 5 runs: from 14 s (20 atoms, 108 k-points) to 13 min (59 atoms, 8 k-points, spin-polarised) on 16 vCPUs, summing to 21 min.", "r²SCAN+rVV10 single point (20 atoms, 24 k-points): 32 s on 4 vCPUs (AMD EPYC).", "Together these used 14 vCPU-hours.", "Its runs, timed or not, include those on the perfect crystal, but not any shared ones behind its element's energy."]}}